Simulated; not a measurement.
{"formula": "Ti2Nb4Zn3C3", "space_group": "C2/c", "property": "plasma frequency and Fermi velocity", "method": {"name": "r²SCAN", "program": "The DFT code and BoltzTraP2 26.3.1", "known_error": "In our tests on 28 metals, its plasma frequencies missed the measured ones by 13% in the median and were mostly too high, most of all in the magnets Fe and FeSn, at 1.7 and 2.6 times the measured."}, "notes": ["BoltzTraP2 interpolated the bands from 3589 irreducible k-points. The sums over the Fermi surface are at 300 K, without spin–orbit coupling. The plasma frequency is Drude's, unscreened. All electrons are taken to have one mean free path λ, which isn't calculated. Correlations that make electrons heavier are left out."], "values": {"plasma_frequency_eV": 2.36, "rms_fermi_velocity_1e5_m_per_s": 2.29, "resistivity_times_mean_free_path_1e-16_ohm_m2": 22.1, "lowest_plasma_frequency_eV": 2.2, "highest_plasma_frequency_eV": 2.58, "resistivity_times_mean_free_path_along_best_axis_1e-16_ohm_m2": 17.6, "resistivity_times_mean_free_path_along_worst_axis_1e-16_ohm_m2": 26.2}, "structure": {"cell": {"a": 9.338, "b": 5.393, "c": 13.872, "beta": 102.91}, "sites": [["Ti", "8f", 0.0553, 0.0833, 0.9161], ["Nb", "8f", 0.1128, 0.4162, 0.0895], ["Nb", "8f", 0.2206, 0.4171, 0.4106], ["Zn", "4e", 0, 0.6056, 0.25], ["Zn", "8f", 0.1555, 0.0722, 0.2504], ["C", "4c", 0.25, 0.25, 0], ["C", "8f", 0.083, 0.2486, 0.5]], "relaxed_in": "r²SCAN", "starting_structure": "a calculated one from the Open Quantum Materials Database"}, "ground_state": {"method": "r²SCAN", "program": "dft", "energy_above_hull_meV_per_atom": 91, "magnetic_order": "none"}, "notes_on_the_results": {"notes": ["The plasma frequency is 2.58 eV at 5° from the normal to the ab plane, 2.29 at 5° from a and 2.20 along b, with a root mean square of 2.36. On their own k-mesh, these sums have 0.58 states per eV and atom at the Fermi level.", "The resistivity times λ is 17.6 × 10⁻¹⁶ Ω m² at 6° from the normal to the ab plane, 24.4 at 6° from a and 26.2 along b, with a harmonic mean of 22.1."]}, "run_times": {"this_property": ["r²SCAN single point with band energies, 13 runs (24 atoms, 144 k-points): from 40 s (bands at 70 k-points) to 2.8 min (bands at 897 k-points) on 16 vCPUs, summing to 24 min.", "BoltzTraP2, band interpolation and Boltzmann transport, 4 runs (24 atoms, 12 bands): from 2 s (70 irreducible k-points) to 8 s (1,214 irreducible k-points) on 4 vCPUs (AMD EPYC), summing to 16 s.", "BoltzTraP2, band interpolation and Boltzmann transport (24 atoms, 12 bands, 3,589 irreducible k-points): 33 s on 32 vCPUs (Intel Xeon).", "Together these used 6.6 vCPU-hours."]}}